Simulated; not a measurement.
{"what": "The passage of one Mg atom through monolayer h-BN with a four-atom hole (one B and its three neighbours).", "series": ["Metals through monolayer h-BN with a four-atom hole (one B and its three neighbours) (the metal changes)", "Mg through openings in monolayer h-BN (the opening changes)"], "method": "Plane-wave PAW DFT in our DFT code, with a smooth cutoff about 510 eV, Gaussian smearing of 0.01 eV, a dipole correction and a search for lower electronic states at each minimum and top. Structures, and every value that names no other method, are from r²SCAN+rVV10 on Γ alone, at its own lattice constant. The values of HSE06+rVV10, rev-vdW-DF2, RPBE are single points at those structures, and not their own minima or saddles. HSE06's rVV10 has our DFT code's own fitted damping. RPBE has no dispersion. The periodic cell is neutral, with one guest, and the sheet free-standing, with no substrate, metal film or field. Energies are static, with no zero-point or thermal terms, and with collinear spin and no spin–orbit coupling.", "search": "The learned potential PET-MAD-S 1.6 proposed the structures: it dropped the atom on up to ten spots of each face (or of one, where they're alike) and put it at 16 random places in the sheet, all within 3.1 Å of the defect's middle. The minima and tops given here were then relaxed in r²SCAN+rVV10, with every atom free and the cell fixed, the tops by a climbing elastic band. The atom was also dropped into the widest channel in r²SCAN+rVV10 itself. The path is the lowest over all those hops, which may be joined through copies by symmetry. Hops that looked far lower than the highest weren't climbed. No path was tried on which the atom stays behind in place of one of the sheet's, so a lower route may exist.", "lab_check": "The barriers are unchecked, as we found no measured one for a metal's passage through a known opening. Against related measurements, mostly on supported sheets or bulk crystals, r²SCAN+rVV10 missed two of our marks. Taking a top under the free atom's energy plus 0.3 eV as passable, it gave 4 of 5 reported outcomes (3 of them inferred with DFT's help), but not the only one that was blocked, Au at bilayer silica. For K on graphene it gave a binding 46% (0.46 eV) stronger, and a height just over 7% lower, than those on graphite, against marks of 25% and 7%. It met our marks on 6 bond lengths in graphene's holes (1.2% off on average; 4 are EXAFS fits of N-doped carbon powders) and on adatoms' sites and magnetism (5 of 6 right, but not Co's site).", "known_errors": "The search can miss a lower path or minimum. A second one, with other random starts and twice the effort, moved 5 of 58 random cases' barriers by over 0.1 eV: one down by 0.4 eV (53%), and four up by 8 to 14%. Another learned potential led DFT to a barrier over 0.1 eV lower in 2 of 27 (by 4 to 5%), and to such a deeper minimum in 1 of 28 (by 7% of its binding). Cells about twice as large moved 10 barriers by 0.05 eV on average (1.5% of their mean, but 45% of the smallest), and their binding energies by up to 7%, though the cases that depend most on the k-mesh weren't among them. In 4 cases VASP, on the same structures, differed by up to 0.02 eV in the barrier (at most 8%) and up to 0.13 eV in the binding energy (29% of that one).", "definitions": "A minimum counts if the guest has pulled none of the sheet's atoms from its place and lies within 3.9 Å of the defect's axis, or else only where no other was found. A landing is the lowest such one that an atom dropped from that side relaxed into, which can lie within the sheet, or at which the proposed paths stopped at over 0.5 Å from the middle on that side, if the way from there has the same top. A barrier is the path's top over that landing, so it leaves out the energy to get away again afterwards. The binding energy is the free atom's and the empty sheet's, less that of the deepest minimum that counts, which needn't lie on the path. A height is over the sheet's middle plane, as that lies about the atom. The solid metal is hcp Mg.", "empty_sheet": {"cell": "B35N33", "unstrained_lattice_constant_A": 2.499, "faces_are_alike": true, "widest_straight_channel_radius_to_the_nuclei_A": 2.35, "buckling_A": 0.0, "cell_moment_muB": {"r²SCAN+rVV10": 0.0, "HSE06+rVV10": 0.0, "rev-vdW-DF2": 0.0, "RPBE": 0.0}, "highest_filled_and_lowest_empty_level_from_the_upper_vacuum_eV": {"r²SCAN+rVV10": [-6.24, -2.05], "HSE06+rVV10": [-6.78, -1.82]}, "about": "This is the lowest form that was found from starts near the plain cut. One whose atoms have hopped to other sites could be lower.", "largest_move_as_the_opening_relaxed_A": 0.27}, "free_atom_moment_muB": {"r²SCAN+rVV10": 0.0, "HSE06+rVV10": 0.0, "rev-vdW-DF2": 0.0, "RPBE": 0.0}, "outcome": "In r²SCAN+rVV10 the cell's moment is 0 μB at the upper landing and 2 at the top, so the barrier assumes that the spin changes freely on the way.", "energies": {"barrier_from_above_eV": {"r²SCAN+rVV10": 0.48, "HSE06+rVV10": 0.77, "rev-vdW-DF2": 1.01, "RPBE": 1.05}, "binding_energy_eV": {"r²SCAN+rVV10": 0.24, "HSE06+rVV10": 0.23, "rev-vdW-DF2": 0.2, "RPBE": -0.05}, "top_over_the_free_atom_eV": {"r²SCAN+rVV10": 0.25, "HSE06+rVV10": 0.53, "rev-vdW-DF2": 0.81, "RPBE": 1.1}, "deepest_minimum_over_the_solid_metal_eV": {"r²SCAN+rVV10": 1.57}, "top_over_the_solid_metal_eV": {"r²SCAN+rVV10": 2.06}, "deepest_minimum_over_an_adatom_on_the_perfect_sheet_eV": {"r²SCAN+rVV10": -0.1, "HSE06+rVV10": -0.07, "rev-vdW-DF2": -0.05, "RPBE": 0.0}, "top_over_an_adatom_on_the_perfect_sheet_eV": {"r²SCAN+rVV10": 0.39, "HSE06+rVV10": 0.69, "rev-vdW-DF2": 0.96, "RPBE": 1.04}}, "agreement": {"barrier_from_above": "The 4 functionals span 0.57 eV (119% of r²SCAN+rVV10's value), and agree on the sign.", "binding_energy": "The 4 functionals span 0.29 eV (121% of r²SCAN+rVV10's value), and differ in sign.", "top_over_the_free_atom": "The 4 functionals span 0.85 eV (340% of r²SCAN+rVV10's value), and agree on the sign."}, "rates": {"about": "log₁₀ of the passages a second of an atom at the upper landing, by Arrhenius's law with an assumed, and not calculated, attempt frequency of 10¹³ per second. It leaves out getting away on the far side, and the atom's leaving by easier ways.", "at_100_C": {"r²SCAN+rVV10": 6.5, "HSE06+rVV10": 2.6, "rev-vdW-DF2": -0.6, "RPBE": -1.2, "spread_in_decades": 7.7}, "at_400_C": {"r²SCAN+rVV10": 9.4, "HSE06+rVV10": 7.2, "rev-vdW-DF2": 5.4, "RPBE": 5.1, "spread_in_decades": 4.3}}, "landing_from_above": {"height_A": 2.67, "nearest_neighbours_A": {"B": [3.02, 3.02]}, "guest_hirshfeld_moment_muB": 0.0, "guest_bader_charge_e": 0.23, "largest_move_of_a_sheet_atom_A": 0.03, "cell_moment_muB": {"r²SCAN+rVV10": 0.0, "HSE06+rVV10": 0.0, "rev-vdW-DF2": 0.0, "RPBE": 0.0}, "highest_filled_and_lowest_empty_level_from_the_upper_vacuum_eV": {"r²SCAN+rVV10": [-4.41, -2.56], "HSE06+rVV10": [-4.64, -2.34]}}, "top_of_the_path": {"height_A": -0.0, "nearest_neighbours_A": {"B": [2.32, 2.32, 2.36, 2.36, 2.5, 2.5]}, "guest_hirshfeld_moment_muB": 0.28, "guest_bader_charge_e": 1.62, "largest_move_of_a_sheet_atom_A": 0.12, "cell_moment_muB": {"r²SCAN+rVV10": 2.0, "HSE06+rVV10": 2.0, "rev-vdW-DF2": 2.0, "RPBE": 2.0}, "highest_filled_and_lowest_empty_level_from_the_upper_vacuum_eV": {"r²SCAN+rVV10": [-3.18, -2.54], "HSE06+rVV10": [-3.4, -2.35]}, "energy_of_bending_the_sheet_alone_eV": 0.4}, "path": {"about": "From above to below, in r²SCAN+rVV10. Energies count from the landing from above, and the images' include the smearing's entropy.", "steps": [{"minimum_eV": 0.0, "height_A": 2.67, "nearest_neighbours_A": {"B": [3.02, 3.02]}}, {"hop": "climbed", "top_eV": 0.48, "images_height_A": [2.67, 2.51, 1.68, 0.95, -0.0, -0.92, -1.78, -2.48, -2.67], "images_eV": [0.0, 0.0, 0.07, 0.24, 0.48, 0.26, 0.05, 0.0, 0.0], "images_cell_moment_muB": [0.0, 0.0, 0.0, 0.0, 2.0, 0.0, 0.0, 0.0, 0.0]}, {"minimum_eV": 0.0, "height_A": -2.67, "nearest_neighbours_A": {"B": [3.02, 3.02]}}], "crosses_this_far_from_the_axis_A": 0.1}, "structures": {"about": "Cartesian positions in Å, from r²SCAN+rVV10, of the guest and of 24 of the sheet's atoms about its way.", "cell": [[14.996, 0.0, 0.0], [-7.498, 12.987, 0.0], [0.0, 0.0, 14.0]], "empty": ["B -1.00 2.13 0.00", "N -1.22 3.57 0.00", "B 2.49 -4.29 0.00", "B 1.34 -1.93 0.00", "N 2.48 -2.84 0.00", "B 2.34 -0.19 0.00", "N 3.70 -0.73 0.00", "B 1.00 2.13 0.00", "N 2.26 1.31 0.00", "B 0.00 4.34 0.00", "N 1.22 3.57 0.00", "B 3.76 -2.17 0.00", "B 3.61 2.09 0.00", "B -4.96 -0.01 0.00", "N -3.70 -0.73 0.00", "B -2.49 -4.29 0.00", "B -3.76 -2.17 0.00", "N -2.48 -2.84 0.00", "B -2.34 -0.19 0.00", "B -3.61 2.09 0.00", "N -2.26 1.31 0.00", "B 0.00 -4.17 0.00", "B -1.34 -1.93 0.00", "N 0.00 -2.61 0.00"], "landing_from_above": ["Mg -0.95 -0.55 2.68", "B -1.01 2.13 -0.01", "N -1.22 3.57 -0.02", "B 2.49 -4.29 -0.01", "B 1.34 -1.94 -0.01", "N 2.49 -2.84 -0.02", "B 2.34 -0.19 0.01", "N 3.70 -0.73 0.00", "B 1.00 2.13 0.00", "N 2.27 1.31 0.01", "B 0.00 4.34 -0.01", "N 1.22 3.57 0.00", "B 3.76 -2.17 -0.01", "B 3.61 2.09 0.01", "B -4.96 -0.01 0.01", "N -3.70 -0.73 0.02", "B -2.49 -4.29 0.01", "B -3.76 -2.17 0.01", "N -2.49 -2.84 0.02", "B -2.34 -0.19 0.02", "B -3.61 2.09 0.00", "N -2.27 1.32 -0.01", "B 0.00 -4.17 0.00", "B -1.34 -1.93 0.02", "N 0.01 -2.62 -0.01"], "top_of_the_path": ["Mg 0.00 -0.08 0.00", "B -1.12 2.16 0.00", "N -1.23 3.59 0.00", "B 2.49 -4.29 0.00", "B 1.36 -1.95 0.00", "N 2.52 -2.85 0.00", "B 2.36 -0.22 0.00", "N 3.72 -0.75 0.00", "B 1.12 2.16 0.00", "N 2.31 1.33 0.00", "B 0.00 4.34 0.00", "N 1.23 3.59 0.00", "B 3.78 -2.18 0.00", "B 3.65 2.10 0.00", "B -4.96 -0.02 0.00", "N -3.72 -0.75 0.00", "B -2.49 -4.29 0.00", "B -3.78 -2.18 0.00", "N -2.52 -2.85 0.00", "B -2.36 -0.22 0.00", "B -3.65 2.10 0.00", "N -2.31 1.33 0.00", "B 0.00 -4.17 0.00", "B -1.36 -1.95 0.00", "N 0.00 -2.63 0.00"]}, "run_times": ["relaxation with r²SCAN+rVV10 in our DFT code (2 atoms): 4 s on 8 vCPUs (AMD EPYC).", "starting structures, relaxed by the learned potential PET-MAD-S 1.6 (68 atoms): 52 s on 4 vCPUs (AMD EPYC).", "r²SCAN+rVV10 relaxations in our DFT code, with searches for lower electronic states, 22 runs (68 to 69 atoms): 28 to 181 s each on 16 vCPUs (AMD EPYC).", "a search for resting places and paths, by the learned potential PET-MAD-S 1.6 (69 atoms): 76 s on 8 vCPUs (Intel Xeon).", "r²SCAN+rVV10 climbing elastic band in our DFT code, with a search for lower electronic states at its top, 2 runs (69 atoms): 448 to 902 s each on 16 vCPUs (AMD EPYC).", "single points in our DFT code, with searches for lower electronic states, by r²SCAN+rVV10, rev-vdW-DF2, RPBE, 4 runs (1 to 69 atoms): 40 to 191 s each on 16 vCPUs (AMD EPYC).", "HSE06+rVV10 single point in our DFT code, started from r²SCAN+rVV10's, with searches for lower electronic states, 4 runs (1 to 69 atoms): 15 to 26 s each on one H200.", "single points in our DFT code, with searches for lower electronic states, by r²SCAN+rVV10 (68 atoms): 17 s on 16 vCPUs (AMD EPYC).", "r²SCAN+rVV10 relaxation of the solid metal in our DFT code (2 atoms): 10 s on 8 vCPUs (AMD EPYC)."]}